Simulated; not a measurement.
{"formula": "Ca3IrIn3Ge2", "space_group": "P-62m", "property": "orbital make-up of the electronic states", "method": {"name": "r²SCAN, with Löwdin's projections of the states", "program": "our DFT code", "known_error": "In our tests on 61 crystals, our DFT code and VASP agreed within 0.05 eV on a centre and 1 point on a share nine times in ten, but another choice of orbitals often changes a share by 10 to 60% of itself, and typically moves a centre by 0.1 eV, or by 0.3 for an early metal's d and 0.7 for a metal's p."}, "notes": ["Our DFT code projects the states on free atoms' orbitals, made orthogonal by Löwdin's method, and our own script averages over energy, so counts and shares are approximate.", "A shell's centre is the mean energy of the middle 80% of its filled states, over all its element's atoms, and its marks are the means around their 10% and 90% points. Its count includes its share of the bonds, so a formally empty shell has one too.", "Energies are from the Fermi level, and states are counted down to −12 eV, or −17 for In 5s, In 5p, Ge 4s and Ge 4p. A shell may have gaps between its marks, so its centre is a mean and needn't be a level. Weight in a distant band can pull a mark far out, and the centre too.", "Densities of states are of both spins, and are converged to about 5%, except beside narrow peaks and in dips. Those at the Fermi level are averaged over about 0.1 eV, so beside a steep edge they take in its tail.", "The rest of the states lies in shells that aren't named, such as most elements' outer s, or in no orbital, as between the atoms. Most metals' empty p shells aren't projected on, so their neighbours' counts and shares take in part of that weight.", "The empty d shell of Ca is projected on for the shares, and not for the counts.", "The d shell of Ca is wide enough to take in part of the neighbours' states, so its weight at the Fermi level can be too high.", "These states are calculated without spin–orbit coupling, which would split In 5p and Ir 5d."], "structure": {"cell": {"a": 7.333, "c": 4.397}, "sites": [["Ca", "3f", 0.413, 0, 0], ["Ir", "1a", 0, 0, 0], ["In", "3g", 0.7577, 0, 0.5], ["Ge", "2d", "1/3", "2/3", 0.5]], "relaxed_in": "r²SCAN", "starting_structure": "a calculated one from the Alexandria database"}, "values": {"filled_shells": {"Ir 5d": {"electrons_per_atom": 8.3, "centre_eV": -1.88, "lower_mark_eV": -3.3, "upper_mark_eV": -0.9}, "In 5s": {"electrons_per_atom": 1.2, "centre_eV": -5.73, "lower_mark_eV": -8.9, "upper_mark_eV": -2.0}, "In 5p": {"electrons_per_atom": 2.3, "centre_eV": -2.98, "lower_mark_eV": -7.8, "upper_mark_eV": -0.4}, "Ge 4s": {"electrons_per_atom": 1.5, "centre_eV": -8.07, "lower_mark_eV": -9.4, "upper_mark_eV": -3.6}, "Ge 4p": {"electrons_per_atom": 3.6, "centre_eV": -1.89, "lower_mark_eV": -5.0, "upper_mark_eV": -0.4}}, "states_at_the_fermi_level_per_eV_per_atom": 0.66, "mean_states_per_eV_per_atom_in_ranges_from_the_fermi_level": {"−1.5 to 0 eV": 0.68, "−0.3 to 0 eV": 0.68, "0 to 0.3 eV": 0.4, "0 to 1.5 eV": 0.22}, "shares_at_the_fermi_level_percent": {"In 5p": 32, "Ca 3d": 24, "Ge 4p": 19, "Ir 5d": 12, "In 5s": 4, "Ge 4s": 1, "the rest": 7}, "states_at_the_fermi_level_per_eV_per_atom_of_its_element": {"Ca 3d": 0.47, "Ir 5d": 0.72, "In 5s": 0.081, "In 5p": 0.64, "Ge 4s": 0.02, "Ge 4p": 0.57}}, "ground_state": {"method": "r²SCAN", "program": "our DFT code", "energy_above_hull_meV_per_atom": 34, "magnetic_order": "none"}, "notes_on_the_results": {"notes": ["Within 1.5 eV of the Fermi level the density of states, per eV and atom and averaged over about 0.1 eV, is highest (1.06) at −1.45 eV. It stays above half of that from −2.98 to −0.83 eV, which reaches beyond those 1.5 eV. Within 1.5 eV of the Fermi level it is lowest (0.050) at +1.00 eV."]}, "run_times": {"this_property": ["Our DFT code, r²SCAN single point with density of states, 2 runs (9 atoms, 288 k-points, 1,815-point k-mesh for the density of states): 25 to 26 s each on 16 vCPUs (AMD EPYC).", "Of these, the runs added for the analysis of the shells (methods run: r²SCAN) used 6.7 vCPU-minutes.", "Of these, the runs added for the analysis of the Fermi level (methods run: r²SCAN) used 6.9 vCPU-minutes.", "A calculation may also rest on runs that weren't added for it."]}}